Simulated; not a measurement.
{"formula": "TlSrFe2Cl8", "space_group": "C2/m", "property": "orbital make-up of the electronic states", "method": {"name": "r²SCAN+U+rVV10 (U = 2.5 eV on Fe), with Löwdin's projections of the states", "program": "our DFT code", "known_error": "In our tests on eleven compounds of Cr to Ni, VASP's U, which acts on other orbitals than our DFT code's, gave the d states 1 to 9 points more of the valence edge, in one made the lowest empty state another band's, and moved the d states' centre up by up to 0.4 eV and the anion's p down by up to 0.6 in the five where those were compared, while another choice of orbitals often changes a share by 10 to 60% of itself."}, "notes": ["Our DFT code projects the states on free atoms' orbitals, made orthogonal by Löwdin's method, and our own script averages over energy, so counts and shares are approximate.", "A shell's centre is the mean energy of the middle 80% of its filled states, over all its element's atoms, and its marks are the means around their 10% and 90% points. Its count includes its share of the bonds, so a formally empty shell has one too.", "Energies are from the Fermi level, and states are counted down to −12 eV, or −17 for Tl 6s, Tl 6p and Cl 3p. A shell may have gaps between its marks, so its centre is a mean and needn't be a level. Weight in a distant band can pull a mark far out, and the centre too.", "The U lowers the filled states of the shell that it acts on and raises the empty ones, so these figures depend on its size.", "Densities of states are of both spins, and are converged to about 5%, except beside narrow peaks and in dips. Those at the Fermi level are averaged over about 0.1 eV, so beside a steep edge they take in its tail.", "The rest of the states lies in shells that aren't named, such as most elements' outer s, or in no orbital, as between the atoms. Most metals' empty p shells aren't projected on, so their neighbours' counts and shares take in part of that weight.", "The empty d shell of Sr is projected on for the shares, and not for the counts.", "The d shell of Sr is wide enough to take in part of the neighbours' states, so its weight at the Fermi level can be too high.", "These states are calculated without spin–orbit coupling, which would split Tl 6p.", "The remaining notes are on the crystal's structure and ground state.", "r²SCAN+U+rVV10 can choose the wrong magnetic order, or give one to a crystal that really has none."], "caution": "The crystal's structure or ground state is in some doubt; see the notes after the results.", "structure": {"cell": {"a": 9.99, "b": 7.27, "c": 9.75, "beta": 95.96}, "sites": [["Tl", "2a", 0, 0, 0], ["Sr", "2c", 0, 0, 0.5], ["Fe", "4i", 0.4111, 0, 0.7436], ["Cl", "4i", 0.2902, 0, 0.5323], ["Cl", "4i", 0.315, 0, 0.9382], ["Cl", "8j", 0.0449, 0.2471, 0.7356]], "relaxed_in": "r²SCAN+U+rVV10 (U = 2.5 eV on Fe)", "starting_structure": "a calculated one from the Alexandria database"}, "values": {"filled_shells": {"Tl 6s": {"electrons_per_atom": 2.0, "centre_eV": -3.97, "lower_mark_eV": -5.4, "upper_mark_eV": -1.6}, "Tl 6p": {"electrons_per_atom": 0.7, "centre_eV": null, "lower_mark_eV": null, "upper_mark_eV": -2.4}, "Fe 3d": {"electrons_per_atom": 6.0, "centre_eV": -5.63, "lower_mark_eV": -6.7, "upper_mark_eV": -1.6}, "Cl 3p": {"electrons_per_atom": 5.6, "centre_eV": -3.04, "lower_mark_eV": -4.7, "upper_mark_eV": -1.9}}, "states_at_the_fermi_level_per_eV_per_atom": 0.7, "mean_states_per_eV_per_atom_in_ranges_from_the_fermi_level": {"−1.5 to 0 eV": 0.092, "−0.3 to 0 eV": 0.27, "0 to 0.3 eV": 0.29, "0 to 1.5 eV": 0.057}, "shares_at_the_fermi_level_percent": {"Fe 3d": 79, "Cl 3p": 18, "Sr 4d": 1, "the rest": 1}, "states_at_the_fermi_level_per_eV_per_atom_of_its_element": {"Tl 6s": 0.016, "Tl 6p": 0.03, "Sr 4d": 0.049, "Fe 3d": 3.36, "Cl 3p": 0.19}}, "ground_state": {"method": "r²SCAN+U+rVV10", "program": "our DFT code", "energy_above_hull_meV_per_atom": 108, "magnetic_order": "ferromagnetic", "kind_of_order_is_decided_in_this_method": false}, "notes_on_the_results": {"notes": ["Part of Tl 6p lies far down, among the s bands, which pull its lower mark down to −15.5 eV, and can pull its centre too, which comes out at −5.98 eV, so neither is given as a value.", "Within 1.5 eV of the Fermi level the density of states, per eV and atom and averaged over about 0.1 eV, is highest (0.70) at the Fermi level. It stays above half of that from −0.13 to +0.13 eV. Unaveraged, it is under 0.002, as in a gap or a very light band, from about +0.12 to +1.57 eV.", "The remaining notes are on the crystal's structure and ground state.", "The crystal's relaxation moved far from the starting structure.", "The magnetic order is undecided, since the lowest states are too close to rank with confidence.", "The electrons with a U may settle in several states, and this is the lowest that a search found in this cell.", "The ground state's Fermi level lies about 0.2 eV above a gap of about 1.2 eV, with 1 electron between them for every 12 atoms, and about 0.1 eV below a gap of about 1.5 eV, with 1 hole between them for every 12 atoms.", "The crystal comes out as a metal with its U, which suits insulators: a U favours moments, and an order of charges or orbitals that would open a gap can be missed."]}, "run_times": {"this_property": ["Our DFT code, r²SCAN+U+rVV10 single point with density of states, 2 runs (12 atoms, 144 k-points, 847-point k-mesh for the density of states, spin-polarised): 82 s to 2.5 min each on 16 vCPUs.", "Of these, the runs added for the analysis of the shells (methods run: r²SCAN+U+rVV10) used 22 vCPU-minutes.", "Of these, the runs added for the analysis of the Fermi level (methods run: r²SCAN+U+rVV10) used 40 vCPU-minutes.", "A calculation may also rest on runs that weren't added for it."]}}